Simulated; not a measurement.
{"formula": "PrScO3", "space_group": "Pnma", "property": "the electronic and static permittivities, Born charges and optical vibrations at Γ", "method": {"name": "the dielectric response, starting from the crystal as relaxed in HSE06+D3", "program": "our DFT code", "run_in": "HSE06+D3", "by_quantity": ["birefringence: HSE06+D3, of the electrons alone, at long wavelengths; in size", "refractive index: HSE06+D3, of the electrons alone, at long wavelengths"], "in_general": "Perturbation theory gives the electronic permittivity and, except in most magnets, the Born charges. Where it can't take the ground state's functional, another stands in. Harmonic vibrations give the ions' part. Against measurements, r²SCAN's electronic permittivity was typically 5% off (HSE06's 2%), at worst 31% high or 66% low, and the top frequency 3%. Across 120 crystals, r²SCAN's static permittivity was typically 4% off below 20, and 21% above. Our DFT code gives the electrons' response and force constants. A repeat uses VASP. Our own scripts take slopes where runs give only forces or Berry phases, impose symmetry and sum rules, find the modes, and apply Gonze and Lee's formulas.", "caveats": ["Our DFT code calculated the response to a field and the vibrations at Γ by perturbation theory in HSE06+D3, for the relaxed crystal. The force constants come from a coarser k-mesh than usual, and are corrected by the change that r²SCAN shows between the two. The field's k-mesh was a little too coarse. So the response is corrected by two thirds of the change that r²SCAN shows from that mesh to a converged one, since HSE06's electronic permittivity changed by about that share in our tests.", "Our PAW files hold the 4f electrons of Pr in the core, as those of a trivalent ion, so its 4f moments and levels are left out unless a method treats that shell by name."]}, "values": {"electronic_permittivity": 4.28, "static_permittivity": 21.3, "refractive_index": 2.07, "birefringence": 0.046, "lowest_optical_vibration_at_Γ_in_cm⁻¹": 96, "highest_vibration_at_Γ_without_the_longitudinal_shift_in_cm⁻¹": 701, "highest_vibration_at_Γ_with_the_longitudinal_shift_in_cm⁻¹": 701}, "structure": {"cell": {"a": 5.755, "b": 7.966, "c": 5.563}, "sites": [["Pr", "4c", 0.0537, 0.25, 0.4857], ["Sc", "4a", 0, 0, 0], ["O", "4c", 0.464, 0.25, 0.6029], ["O", "8d", 0.2022, 0.5545, 0.7012]], "relaxed_in": "HSE06+D3", "starting_structure": "a measured one from the Crystallography Open Database"}, "notes_on_the_results": {"notes": ["Our DFT code calculated the response to a field and the vibrations at Γ by perturbation theory in HSE06+D3, for the relaxed crystal. The force constants come from a coarser k-mesh than usual, and are corrected by the change that r²SCAN shows between the two. The field's k-mesh was a little too coarse. So the response is corrected by two thirds of the change that r²SCAN shows from that mesh to a converged one, since HSE06's electronic permittivity changed by about that share in our tests. Uncorrected, its mean is 4.27.", "Electronic permittivity ε∞, with the ions held: 4.31 along a, 4.17 along b and 4.37 along c, with a mean of 4.28. Well below the gap and above the vibrations, the mean gives a refractive index of 2.070, and the birefringence is 0.046.", "Born charges in e, as means over directions: Pr +3.98, Sc +3.90, O1 −2.64 (principal values −3.09, −2.83 and −2.01), O2 −2.62 (principal values −3.21, −2.45 and −2.19).", "Static permittivity, with the ions free and the cell held: 19.7 along a, 21.5 along b and 22.6 along c, with a mean of 21.3. Of the 17.0 that the ions add to the mean, 3.12 comes from the vibration at 180 cm⁻¹ (kinetic energy 54% O, 31% Pr and 16% Sc), 3.05 from that at 161 cm⁻¹ (63% O, 22% Pr and 14% Sc) and 1.81 from that at 205 cm⁻¹ (37% Pr, 37% O and 26% Sc). The lowest vibration that adds 0.1 or more is at 113 cm⁻¹ (82% Pr and 13% Sc), and adds 0.19. The polar vibrations' mean frequency, weighted by what each adds and taken over inverse squares, is 219 cm⁻¹.", "Optical vibrations at Γ, without the longitudinal shift, run from 96 to 701 cm⁻¹, and number 57. The lowest one's kinetic energy is 83% Pr and 12% O, and the highest one's 100% O. With the field that a long polar wave brings, the polar vibrations reach 687 cm⁻¹ at most, so the highest frequency is still the 701 of one that isn't polar."]}, "run_times": {"this_calculation": ["Our DFT code, HSE06+D3 DFPT Γ-point phonons with their ground state (20 atoms, 3×3×3 k-mesh): 32 min on 16 vCPUs (Intel Xeon).", "Our DFT code, r²SCAN DFPT Γ-point phonons with their ground state, 2 runs (20 atoms): 83 s (3×3×3 k-mesh) and 2.4 min (36 k-points) on 16 vCPUs (AMD EPYC).", "Our DFT code, HSE06 single point (20 atoms, 18 k-points): 54 s on 16 vCPUs (AMD EPYC).", "Our DFT code, HSE06 DFPT permittivity and Born charges with their ground state (20 atoms, 18 k-points): 5.7 min on 16 vCPUs (AMD EPYC).", "Our DFT code, r²SCAN DFPT permittivity and Born charges with their ground state, 2 runs (20 atoms): 52 s (18 k-points) and 67 s (36 k-points, 144-point k-mesh for the field's response in a reduced basis) on 16 vCPUs.", "Together these used 12 vCPU-hours."]}}